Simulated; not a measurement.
{"formula": "NaNbAs2O7", "space_group": "P1", "property": "refractive index and optical absorption", "method": {"name": "r²SCAN by independent particles, moved to HSE06's gap, without excitons, local fields, phonons or spin–orbit coupling", "program": "dft", "known_error": "In our tests on 54 crystals with direct gaps over 1.2 eV, it missed the refractive index measured below the gap by 3% on average, while Abbe numbers were about a quarter too high, and absorption near the edge was often only half the measured."}, "notes": ["The onsets share the error of HSE06's gap. In our tests on 35 oxides of early transition metals to which it gave over 4 eV, HSE06's gap was always wider than the measured one, mostly an edge of absorption, by 1.0 eV on average.", "Coordinates of k are in the reciprocal axes of the conventional cell.", "The remaining notes are on the crystal's structure and ground state.", "In a wide-gap oxide of Ti, V, Nb, Ta, Mo or W, the gap in r²SCAN is typically 0 to 15% below the measured edge of absorption, by our tests."], "caution": "The crystal's structure or ground state is in some doubt; see the notes after the results.", "values": {"refractive_index_at_long_wavelengths": 1.89, "electronic_permittivity": 3.59, "refractive_index_at_589_nm": 1.94, "refractive_index_at_589_nm_by_polarisation": {"at 37° from b": 1.84, "at 34° from a": 1.97, "at 40° from c": 2.0}, "birefringence_at_long_wavelengths": 0.136, "birefringence_at_589_nm": 0.16, "abbe_number": 28, "onset_of_direct_absorption_at_1_per_μm_eV": 4.5, "onset_above_band_gap_eV": 0.12, "onset_of_direct_absorption_at_10_per_μm_eV": 4.52, "direct_absorption_at_589_nm_per_μm": 0, "efficiency_of_an_ideal_solar_cell_0.5_μm_thick_by_direct_absorption_percent": 0.0}, "structure": {"cell": {"a": 5.2, "b": 5.15, "c": 6.555, "alpha": 103.32, "beta": 112.65, "gamma": 98.33}, "sites": [["Na", "1a", 0, 0, 0], ["Nb", "1a", 1.0123, 0.3228, 0.6015], ["As", "1a", 0.392, 0.8164, 0.4713], ["As", "1a", 0.5946, 0.5077, 0.1095], ["O", "1a", 0.1791, 0.0215, 0.3913], ["O", "1a", 0.3209, 0.6509, 0.6432], ["O", "1a", 0.3283, 0.2465, 0.8636], ["O", "1a", 0.324, 0.5571, 0.2241], ["O", "1a", 0.7627, 0.3022, 0.2761], ["O", "1a", 0.7473, -0.0259, 0.5898], ["O", "1a", 0.8919, 0.5364, 0.7695]], "relaxed_in": "r²SCAN", "starting_structure": "a calculated one from the Alexandria database"}, "ground_state": {"method": "r²SCAN", "program": "dft", "energy_above_hull_meV_per_atom": 29, "magnetic_order": "none"}, "notes_on_the_results": {"notes": ["Every transition is moved up by 0.97 eV, which makes the least direct gap 4.50 eV, as in HSE06. The band gap in HSE06 is 4.39 eV, and without phonons nothing is absorbed between the two.", "The transition across r²SCAN's least direct gap, at the zone-boundary point k = (0.5, 0, −0.5), is allowed: its Kane energy 2|p|²/m is 1.04 eV, as a mean over polarisations.", "Some polarisation reaches 1 per μm at 4.50 eV, and at 4.60 eV all of them do, a spread of 0.10 eV. The first polarisation lies at 53° from a and the last nearly perpendicular to the ac plane, 87° apart.", "Up to 12 eV, the mean ε₂, smoothed by 0.1 eV, has peaks of 2.7 at 4.7 eV, 4.3 at 7.2 eV, 4.6 at 7.8 eV and 3.3 at 10.9 eV.", "The remaining notes are on the crystal's structure and ground state.", "The crystal's relaxation moved far from the starting structure."]}, "run_times": {"this_property": ["HSE06 single point with band energies (11 atoms, 45 k-points, bands at 10 k-points): 26 s on 16 vCPUs (Intel Xeon).", "r²SCAN single point with independent-particle optics (11 atoms, 112 k-points, 86 bands, k·p interpolation between the k-points): 79 s on 4 vCPUs (Intel Xeon).", "r²SCAN single point with independent-particle optics (11 atoms, 112 k-points, 1 k-point for the optics, 25 empty bands): 43 s on 4 vCPUs (Intel Xeon).", "Together these used 15 vCPU-minutes."]}}